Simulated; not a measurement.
{"formula": "Ag10Si4O13", "space_group": "P-1", "property": "effective masses", "method": {"name": "r²SCAN without spin–orbit coupling or phonons, as the bare bands' conductivity masses, averaged over each edge's carriers at 300 K", "program": "The DFT code and BoltzTraP2 26.3.1"}, "notes": ["A carrier's mass is the harmonic mean over directions.", "The distance to the next band is the least at one k-point, among the states within 0.1 eV of the edge.", "Coordinates of k are in the reciprocal axes of the conventional cell.", "The remaining notes are on the crystal's structure and ground state.", "r²SCAN puts Cu's and Ag's filled d levels too high, so such a compound's gap is typically 0.8 to 1.5 eV too narrow, and can close."], "caution": "Some of these results are doubtful; see the notes after them.", "structure": {"cell": {"a": 7.996, "b": 9.211, "c": 11.367, "alpha": 112.49, "beta": 98.25, "gamma": 101.56}, "sites": [["Ag", "2i", 0.0114, 0.1968, 0.076], ["Ag", "2i", 0.1231, 0.5983, 0.1341], ["Ag", "2i", 0.1678, 0.7192, 0.4202], ["Ag", "2i", 0.1539, 0.4058, 0.4205], ["Ag", "2i", 0.2131, 0.1654, 0.5626], ["Ag", "2i", 0.3208, 0.3695, 0.9295], ["Ag", "2i", 0.3049, 0.0693, 0.0606], ["Ag", "2i", 0.3836, 0.7673, 0.0431], ["Ag", "2i", 0.4269, 0.8691, 0.3282], ["Ag", "2i", 0.4297, 0.267, 0.4076], ["Si", "2i", 0.0716, 0.966, 0.2499], ["Si", "2i", 0.2159, 0.577, 0.7451], ["Si", "2i", 0.2637, 0.9106, 0.7344], ["Si", "2i", 0.4464, 0.5118, 0.2511], ["O", "2i", 0.0158, 0.791, 0.1226], ["O", "2i", 0.1093, -0.005, 0.7082], ["O", "2i", 0.1154, 0.4093, 0.6166], ["O", "2i", 0.1572, 0.7287, 0.7216], ["O", "2i", 0.1691, 0.5797, 0.8793], ["O", "2i", 0.1768, 0.1185, 0.2231], ["O", "2i", 0.1893, 0.9588, 0.376], ["O", "2i", 0.2745, 0.4215, 0.1271], ["O", "2i", 0.3675, 0.8872, 0.6208], ["O", "2i", 0.3894, 0.5578, 0.3892], ["O", "2i", 0.3914, 0.0143, 0.8809], ["O", "2i", 0.4311, 0.6176, 0.7606], ["O", "2i", 0.4318, 0.3268, 0.7556]], "relaxed_in": "r²SCAN", "starting_structure": "a measured one from the Crystallography Open Database"}, "values": {"electron_mass_mₑ": 0.52, "electron_masses_by_direction_mₑ": {"at 11° from the normal to the ab plane": 0.45, "at 9° from [1−10]": 0.55, "at 8° from [110]": 0.6}, "electron_density_of_states_mass_mₑ": 0.52, "effective_density_of_conduction_states_at_300_K_per_cm3": 9.4e+18, "conduction_bottom_at": "Γ", "distance_to_the_next_conduction_band_eV": 1.32, "hole_mass_mₑ": 7.1, "hole_masses_by_direction_mₑ": {"at 3° from c": 3.5, "at 11° from a": 12, "at 5° from the normal to the ac plane": 17}, "hole_density_of_states_mass_mₑ": 8.3, "effective_density_of_valence_states_at_300_K_per_cm3": 6e+20, "valence_top_at": "zone-boundary point k = (0, 0, 0.5)", "distance_to_the_next_valence_band_eV": 0.01}, "ground_state": {"method": "r²SCAN", "program": "dft", "energy_above_hull_meV_per_atom": 23, "magnetic_order": "none"}, "notes_on_the_results": {"notes": ["HSE06 puts the valence top near k = (0.27, 0.35, −0.53), so the holes' masses may differ from these.", "The gap of these bands, 0.67 eV, is well under HSE06's with spin–orbit coupling, 1.62, so their edges may be other states than the real ones, or have other shapes.", "The remaining notes are on the crystal's structure and ground state.", "The crystal's relaxation moved far from the starting structure."], "on_the_method": {"known_error": "We have no test on bands as narrow as its holes', whose masses depend strongly on the functional, and whose real carriers often hop as small polarons."}}, "run_times": {"this_property": ["r²SCAN single point with band energies, 8 runs (54 atoms, 36 k-points): from 26 s (bands at 1 k-point) to 3.4 min (bands at 264 k-points) on 16 vCPUs (AMD EPYC), summing to 18 min.", "BoltzTraP2, band interpolation and Boltzmann transport (54 atoms, 9 bands, 576 irreducible k-points): 7 s on 4 vCPUs (AMD EPYC).", "Together these used 4.7 vCPU-hours."]}}